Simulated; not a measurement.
{"subject": "A step of wet etching: the Si–O bond of Si(OH)F₂–OSiH₃, attacked in water by H₃PO₄, with 1 further water molecule", "context": "The cluster is a free molecule that stands for one site of SiO₂, with no lattice to hold it. The etchant is met in hot phosphoric acid. Clusters and etchants are crossed systematically, so this needn't be a workable etch, and one step's rate isn't a film's etch rate.", "cluster_smiles": "O[Si:1](F)(F)[O:2][SiH3]", "etchant_smiles": "[OH:3]P(O)(O)=O", "numbered_atoms": "1 is the centre, 2 leaves it, and 3 or an atom like it attacks. Protons on N, O, S and halogens are free to move, so the names are of the starting forms.", "total_charge": 0, "method": {"search": "A learned potential (OrbMol-v2), with a correction for the solvent that we fitted to DFT, searched at random for the complexes, intermediates and saddles, with protons passing directly or by way of the other molecules. It kept only paths on which the named etchant breaks the named bond, though a water may bind the centre too, and which leave the cluster's other bonds whole. So an attack by another of the molecules, on another bond or on a capping group may be faster. Most of that search ran on a quicker network that we taught to copy the potential, which then refined the lowest. All structures are closed shells, so no path by way of radicals, or of the solid's own electrons and holes, was searched.", "structures_and_vibrations": "B3LYP-D4 in PySCF, in a C-PCM continuum of water with SMD's radii (but at least 2 Å for metals), then converged the lowest candidates, followed each saddle downhill to both its ends by relaxations in short steps, and gave the vibrations, by differences of its forces. Its basis is def2-SVP on H to F, and def2-TZVP on heavier atoms without the main groups' f functions, with diffuse functions on N, chalcogens and halogens. Every structure, vibration and energy here is from DFT or beyond. ", "energies": "Final energies are single points by PySCF, in the def2-TZVPD basis with density fitting, in SMD's continuum of water at 25 °C, with SMD18's radii for Br and I and at least 2 Å for each metal. Elements past Kr have def2's scalar-relativistic core potentials, and there is no other relativity, no spin–orbit coupling and no counterpoise correction. The second continuum is C-PCM, with 1.2 times the van der Waals radii (1.32 Å for H, and at least 2.4 Å for metals) and no surface tensions. The values in a vacuum are on the same structures. There most ions with two or more negative charges don't bind their last electrons, which only the basis holds in. CCSD(T) is a composite estimate of its basis limit in a vacuum, with ωB97M-V's solvation energy added: Hartree–Fock in quadruple zeta, MP2's correlation extrapolated from triple and quadruple zeta (both by PySCF), and Psi4's DLPNO-CCSD(T) less its local MP2 in triple zeta, with its normal cut-offs, but for a tight one on pairs and looser ones on triples. The bases are jun-cc-pV(n+d)Z for H, B to F and Al to Cl, cc-pwCVnZ for the d block, and aug-cc-pwCVnZ less its highest diffuse shell for the heavier p block, with core potentials from Cu on. The d block's outer cores and the heavier p block's d shells are correlated, and other cores are frozen. On 14 small reactions of ours, the local approximation was 0.014 eV (0.6% of their mean size) from canonical CCSD(T) on average, and at most 0.04 eV (3%), and bound every complex a little too weakly.", "charges_and_bond_orders": "Charges, Wiberg's bond orders (both in intrinsic atomic orbitals) and frontier levels are ωB97M-V's in SMD. Atoms are numbered by their lines in that point's own structure, and angles are in degrees.", "free_energies": "A free energy adds to each method's energy the zero-point and thermal terms of a rigid rotor and harmonic oscillator, with Grimme's free-rotor entropy for soft modes, at 1 mol/L. Each state is the lowest arrangement that was found for it, with no symmetry number or entropy of conformers, so values are for one bond. Changes of conformer and of hydrogen bonds, the moves of protons away from an intermediate's centre or within the reactants' and products' complexes, and a metal's uptake of water are all taken to be fast.", "barriers_and_rates": "The barrier is the largest rise in free energy along the path, from the separate reactants, their complex, or any intermediate that is reached before that rise's top. B3LYP-D4, with estimated thermal terms, judges which minima off the path are so reached. But where such a minimum seemed deep enough to raise the barrier, and its way in lay within about 30 kJ/mol of that top, ωB97M-V at 25 °C settles it for all methods. Every method's barrier is along the path that is lowest by ωB97M-V, which needn't be its own lowest. Rates are Eyring's, with no tunnelling or recrossing. The continuum is that of pure water at 25 °C at every temperature, which is a rough stand-in for a hot or concentrated bath, and its own entropy is counted in the energy. Bringing molecules together costs a gas's entropy here, so a barrier from the separate reactants probably grows too fast with temperature, by roughly 15 kJ/mol in 100 K, and these rates give no reliable activation energy."}, "known_errors": "These calculations missed their check against measurements, in every method. On 31 measured rates of molecules in water, ωB97M-V's barriers are 13 kJ/mol (17%) off on average, which is over a hundredfold in rate. It orders 49 of 53 clearly different pairs of molecules' rates rightly, but its differences are about as far off as the measured ones are large. Against 19 etch rates of Si, Ge and their compounds, each taken as one site's barrier, it's 27 kJ/mol (30%) off, and orders only 16 of 21 clear pairs rightly, so it doesn't predict selectivities. Its 22 activation energies are 30 kJ/mol (51%) too low on average. No molecule tested an oxidation, fluoride's attack on Si, or any bond of Si or Ge but Si–O, and nothing tested HfO₂, ZrO₂, a low-k film or any III–V compound but AlN. For Si–O bonds, ωB97M-V's barriers are 13 kJ/mol (19%) too high on average for four methylsiloxanes with H₃O⁺ and OH⁻, but 30 (30%) too low against six etch rates of silica. In our own tests, three new searches in place of the one, with an earlier and less thorough way of following them up, moved 102 barriers by 4 kJ/mol (6%) on average, 13 of them by over 10, and by at most 26. Converging and vibrating the structures again in a triple-zeta basis on every atom moved 21 smaller cases' barriers by 1.2 kJ/mol (1.4%) on average, and by at most 4. The forces leave out the grid's response. Adding it, on a finer grid, moved 34 structures' free energies by 0.3 kJ/mol on average (0.4% of a typical barrier), and by at most 3.", "separate_reactants": {"about": "The zero of every level is the cluster alone at 1 mol/L, and the etchant together with its waters at 1 mol/L, each in the continuum.", "cluster": {"centre": "Si2", "centre's_charge": 2.09, "centre's_neighbours": [{"atoms": "Si2–O5", "group": "O(Si), which leaves", "length_ang": 1.585, "bond_order": 0.78, "charge": -1.02, "hydrogen_bonds_accepted": 0}, {"atoms": "Si2–O1", "group": "OH", "length_ang": 1.609, "bond_order": 0.79, "charge": -0.91, "hydrogen_bonds_accepted": 0, "angle_from_the_leaving_atom": 111}, {"atoms": "Si2–F3", "group": "F", "length_ang": 1.598, "bond_order": 0.64, "charge": -0.58, "hydrogen_bonds_accepted": 0, "angle_from_the_leaving_atom": 110}, {"atoms": "Si2–F4", "group": "F", "length_ang": 1.598, "bond_order": 0.64, "charge": -0.58, "hydrogen_bonds_accepted": 0, "angle_from_the_leaving_atom": 110}], "highest_filled_eV": -11.554, "lowest_empty_eV": 0.622, "imaginary_modes_counted_as_real_per_cm": ["61i"]}, "etchant_with_its_waters": {"molecules": "H₃PO₄ + H₂O", "highest_filled_eV": -11.222}}, "mechanism": "associative: the centre takes a new group, and the bond breaks afterwards", "lowest_path_found": [{"point": "the reactants' complex", "molecules": "Si₂H₄O₂F₂ + H₃PO₄ + H₂O", "free_energy_at_25_C_kJ_per_mol": {"ωB97M-V": 19.0, "PBE0-D3(BJ)": 14.8, "r²SCAN-D4": 15.1, "LC-ωPBE-D3(BJ)": 18.8, "CCSD(T)": 20.6, "ωB97M-V in C-PCM": 26.4}, "energy_without_thermal_terms_by_ωB97M-V_kJ_per_mol": -43.1, "centre": "Si2", "centre's_charge": 2.08, "centre's_neighbours": [{"atoms": "Si2–O5", "group": "O(Si), which leaves", "length_ang": 1.589, "bond_order": 0.78, "charge": -1.02, "hydrogen_bonds_accepted": 0}, {"atoms": "Si2–O1", "group": "OH", "length_ang": 1.612, "bond_order": 0.77, "charge": -0.9, "hydrogen_bonds_accepted": 1, "angle_from_the_leaving_atom": 115}, {"atoms": "Si2–F3", "group": "F", "length_ang": 1.596, "bond_order": 0.64, "charge": -0.57, "hydrogen_bonds_accepted": 0, "angle_from_the_leaving_atom": 108}, {"atoms": "Si2–F4", "group": "F", "length_ang": 1.595, "bond_order": 0.64, "charge": -0.57, "hydrogen_bonds_accepted": 0, "angle_from_the_leaving_atom": 111}]}, {"point": "saddle 1", "what": "Between the two ends of its descents, Si2–O7 forms.", "unstable_mode_per_cm": "151i", "that_mode_mostly_changes": ["Si2–O7"], "free_energy_at_25_C_kJ_per_mol": {"ωB97M-V": 26.9, "PBE0-D3(BJ)": 29.2, "r²SCAN-D4": 25.7, "LC-ωPBE-D3(BJ)": 30.1, "CCSD(T)": 34.2, "ωB97M-V in C-PCM": 24.9}, "energy_without_thermal_terms_by_ωB97M-V_kJ_per_mol": -34.9, "note": "By ωB97M-V, with the thermal terms, it lies under a neighbouring minimum, and so is no barrier from that side.", "centre": "Si2", "centre's_charge": 2.02, "centre's_neighbours": [{"atoms": "Si2–O5", "group": "O(Si), which leaves", "length_ang": 1.607, "bond_order": 0.76, "charge": -1.02, "hydrogen_bonds_accepted": 0}, {"atoms": "Si2–O1", "group": "OH", "length_ang": 1.64, "bond_order": 0.73, "charge": -0.87, "hydrogen_bonds_accepted": 1, "angle_from_the_leaving_atom": 121}, {"atoms": "Si2–F3", "group": "F", "length_ang": 1.611, "bond_order": 0.62, "charge": -0.56, "hydrogen_bonds_accepted": 1, "angle_from_the_leaving_atom": 117}, {"atoms": "Si2–F4", "group": "F", "length_ang": 1.63, "bond_order": 0.59, "charge": -0.6, "hydrogen_bonds_accepted": 0, "angle_from_the_leaving_atom": 100}, {"atoms": "Si2–O7", "group": "O(P)", "length_ang": 2.29, "bond_order": 0.21, "charge": -1.0, "hydrogen_bonds_accepted": 0, "angle_from_the_leaving_atom": 81}]}, {"point": "intermediate 1", "what": "an adduct", "molecules": "Si₂H₆PO₆F₂⁻ + H₃O⁺", "free_energy_at_25_C_kJ_per_mol": {"ωB97M-V": 28.4, "PBE0-D3(BJ)": 24.7, "r²SCAN-D4": 20.5, "LC-ωPBE-D3(BJ)": 25.4, "CCSD(T)": 37.0, "ωB97M-V in C-PCM": 33.2}, "energy_without_thermal_terms_by_ωB97M-V_kJ_per_mol": -42.8, "centre": "Si2", "centre's_charge": 1.98, "centre's_neighbours": [{"atoms": "Si2–O5", "group": "O(Si), which leaves", "length_ang": 1.67, "bond_order": 0.66, "charge": -1.01, "hydrogen_bonds_accepted": 1}, {"atoms": "Si2–O1", "group": "OH", "length_ang": 1.68, "bond_order": 0.67, "charge": -0.84, "hydrogen_bonds_accepted": 1, "angle_from_the_leaving_atom": 122}, {"atoms": "Si2–F3", "group": "F", "length_ang": 1.628, "bond_order": 0.6, "charge": -0.59, "hydrogen_bonds_accepted": 0, "angle_from_the_leaving_atom": 119}, {"atoms": "Si2–F4", "group": "F", "length_ang": 1.7, "bond_order": 0.51, "charge": -0.63, "hydrogen_bonds_accepted": 0, "angle_from_the_leaving_atom": 92}, {"atoms": "Si2–O11", "group": "O(P)", "length_ang": 1.785, "bond_order": 0.5, "charge": -0.98, "hydrogen_bonds_accepted": 0, "angle_from_the_leaving_atom": 91}]}, {"point": "saddle 2", "what": "Between the two ends of its descents, H20 moves from O12 to O5.", "unstable_mode_per_cm": "532i", "that_mode_mostly_changes": ["O5–H20", "O12–H20"], "free_energy_at_25_C_kJ_per_mol": {"ωB97M-V": 50.2, "PBE0-D3(BJ)": 48.0, "r²SCAN-D4": 42.9, "LC-ωPBE-D3(BJ)": 46.2, "CCSD(T)": 60.8, "ωB97M-V in C-PCM": 53.7}, "energy_without_thermal_terms_by_ωB97M-V_kJ_per_mol": -13.2, "note": "By ωB97M-V, with the thermal terms, it lies under a neighbouring minimum, and so is no barrier from that side.", "centre": "Si2", "centre's_charge": 1.99, "centre's_neighbours": [{"atoms": "Si2–O5", "group": "O(Si), which leaves", "length_ang": 1.816, "bond_order": 0.46, "charge": -0.91, "hydrogen_bonds_accepted": 1}, {"atoms": "Si2–O1", "group": "OH", "length_ang": 1.652, "bond_order": 0.73, "charge": -0.89, "hydrogen_bonds_accepted": 0, "angle_from_the_leaving_atom": 87}, {"atoms": "Si2–F3", "group": "F", "length_ang": 1.63, "bond_order": 0.6, "charge": -0.59, "hydrogen_bonds_accepted": 0, "angle_from_the_leaving_atom": 88}, {"atoms": "Si2–F4", "group": "F", "length_ang": 1.678, "bond_order": 0.54, "charge": -0.63, "hydrogen_bonds_accepted": 0, "angle_from_the_leaving_atom": 178}, {"atoms": "Si2–O7", "group": "O(P)", "length_ang": 1.691, "bond_order": 0.6, "charge": -0.97, "hydrogen_bonds_accepted": 0, "angle_from_the_leaving_atom": 92}], "other_changing_bonds": [{"atoms": "O5–H20", "length_ang": 1.209, "bond_order": 0.41}, {"atoms": "O12–H20", "length_ang": 1.208, "bond_order": 0.42}]}, {"point": "intermediate 2", "what": "an adduct", "molecules": "Si₂H₇PO₆F₂ + H₂O", "free_energy_at_25_C_kJ_per_mol": {"ωB97M-V": 51.3, "PBE0-D3(BJ)": 53.7, "r²SCAN-D4": 52.3, "LC-ωPBE-D3(BJ)": 50.5, "CCSD(T)": 58.8, "ωB97M-V in C-PCM": 58.6}, "energy_without_thermal_terms_by_ωB97M-V_kJ_per_mol": -17.6, "centre": "Si2", "centre's_charge": 2.0, "centre's_neighbours": [{"atoms": "Si2–O5", "group": "OH(Si), which leaves", "length_ang": 1.902, "bond_order": 0.38, "charge": -0.83, "hydrogen_bonds_accepted": 0}, {"atoms": "Si2–O1", "group": "OH", "length_ang": 1.643, "bond_order": 0.74, "charge": -0.89, "hydrogen_bonds_accepted": 0, "angle_from_the_leaving_atom": 83}, {"atoms": "Si2–F3", "group": "F", "length_ang": 1.662, "bond_order": 0.56, "charge": -0.62, "hydrogen_bonds_accepted": 0, "angle_from_the_leaving_atom": 177}, {"atoms": "Si2–F4", "group": "F", "length_ang": 1.621, "bond_order": 0.61, "charge": -0.59, "hydrogen_bonds_accepted": 0, "angle_from_the_leaving_atom": 86}, {"atoms": "Si2–O11", "group": "O(P)", "length_ang": 1.663, "bond_order": 0.63, "charge": -0.97, "hydrogen_bonds_accepted": 0, "angle_from_the_leaving_atom": 90}]}, {"point": "saddle 3", "what": "Between the two ends of its descents, Si2–O5 breaks.", "unstable_mode_per_cm": "116i", "that_mode_mostly_changes": ["Si2–O5"], "free_energy_at_25_C_kJ_per_mol": {"ωB97M-V": 52.7, "PBE0-D3(BJ)": 55.0, "r²SCAN-D4": 52.3, "LC-ωPBE-D3(BJ)": 54.4, "CCSD(T)": 59.3, "ωB97M-V in C-PCM": 59.9}, "energy_without_thermal_terms_by_ωB97M-V_kJ_per_mol": -12.6, "centre": "Si2", "centre's_charge": 2.03, "centre's_neighbours": [{"atoms": "Si2–O5", "group": "OH(Si), which leaves", "length_ang": 2.223, "bond_order": 0.23, "charge": -0.86, "hydrogen_bonds_accepted": 0}, {"atoms": "Si2–O1", "group": "OH", "length_ang": 1.621, "bond_order": 0.79, "charge": -0.9, "hydrogen_bonds_accepted": 0, "angle_from_the_leaving_atom": 84}, {"atoms": "Si2–F3", "group": "F", "length_ang": 1.607, "bond_order": 0.62, "charge": -0.57, "hydrogen_bonds_accepted": 0, "angle_from_the_leaving_atom": 79}, {"atoms": "Si2–F4", "group": "F", "length_ang": 1.626, "bond_order": 0.59, "charge": -0.61, "hydrogen_bonds_accepted": 0, "angle_from_the_leaving_atom": 176}, {"atoms": "Si2–O7", "group": "O(P)", "length_ang": 1.638, "bond_order": 0.67, "charge": -0.98, "hydrogen_bonds_accepted": 0, "angle_from_the_leaving_atom": 85}]}, {"point": "the products' complex", "molecules": "SiH₃PO₅F₂ + SiH₄O + H₂O", "free_energy_at_25_C_kJ_per_mol": {"ωB97M-V": 33.8, "PBE0-D3(BJ)": 27.7, "r²SCAN-D4": 26.4, "LC-ωPBE-D3(BJ)": 34.3, "CCSD(T)": 37.4, "ωB97M-V in C-PCM": 35.7}, "energy_without_thermal_terms_by_ωB97M-V_kJ_per_mol": -27.8, "centre": "Si2", "centre's_charge": 2.08, "centre's_neighbours": [{"atoms": "Si2–O5", "group": "OH(Si), which leaves", "length_ang": 3.751, "bond_order": 0, "charge": -0.87, "hydrogen_bonds_accepted": 1}, {"atoms": "Si2–O1", "group": "OH", "length_ang": 1.591, "bond_order": 0.85, "charge": -0.92, "hydrogen_bonds_accepted": 0}, {"atoms": "Si2–F3", "group": "F", "length_ang": 1.594, "bond_order": 0.64, "charge": -0.57, "hydrogen_bonds_accepted": 0}, {"atoms": "Si2–F4", "group": "F", "length_ang": 1.588, "bond_order": 0.66, "charge": -0.57, "hydrogen_bonds_accepted": 0}, {"atoms": "Si2–O7", "group": "O(P)", "length_ang": 1.624, "bond_order": 0.7, "charge": -0.98, "hydrogen_bonds_accepted": 0}]}], "barrier": {"at_25_C_kJ_per_mol": {"ωB97M-V": 52.7, "PBE0-D3(BJ)": 55.0, "r²SCAN-D4": 52.3, "LC-ωPBE-D3(BJ)": 54.4, "CCSD(T)": 60.8, "ωB97M-V in C-PCM": 59.9}, "range_over_the_methods_kJ_per_mol": 8.5, "that_range_as_percent_of_ωB97M-V's_barrier": 16, "by_ωB97M-V_it_runs": "from the separate reactants to saddle 3", "its_parts_by_ωB97M-V_kJ_per_mol": {"energy_in_a_vacuum": 23.4, "the_continuum": -35.9, "zero_point_energy": 10.2, "thermal_enthalpy": -2.0, "minus_T_times_entropy": 57.1}, "the_same_rise_by_the_structures'_B3LYP-D4_kJ_per_mol": 49.4}, "rates": [{"celsius": 25, "barrier_by_ωB97M-V_kJ_per_mol": 52.7, "log10_of_the_rate_per_second_with_1_mol_per_L_of_etchant": {"ωB97M-V": 3.6, "PBE0-D3(BJ)": 3.2, "r²SCAN-D4": 3.6, "LC-ωPBE-D3(BJ)": 3.3, "CCSD(T)": 2.1, "ωB97M-V in C-PCM": 2.3}, "log10_of_the_dilute_rate_constant_from_the_separate_reactants_by_ωB97M-V_L_per_mol_s": 3.6}, {"celsius": 80, "barrier_by_ωB97M-V_kJ_per_mol": 63.1, "log10_of_the_rate_per_second_with_1_mol_per_L_of_etchant": {"ωB97M-V": 3.5, "PBE0-D3(BJ)": 3.2, "r²SCAN-D4": 3.6, "LC-ωPBE-D3(BJ)": 3.3, "CCSD(T)": 2.2, "ωB97M-V in C-PCM": 2.5}}, {"celsius": 160, "barrier_by_ωB97M-V_kJ_per_mol": 78.2, "log10_of_the_rate_per_second_with_1_mol_per_L_of_etchant": {"ωB97M-V": 3.5, "PBE0-D3(BJ)": 3.2, "r²SCAN-D4": 3.6, "LC-ωPBE-D3(BJ)": 3.3, "CCSD(T)": 2.3, "ωB97M-V in C-PCM": 2.7}}], "net_reaction": {"about": "That bond's reaction with the neutral reagent, between separate molecules in the continuum with no explicit water, each at 1 mol/L but for water, which is pure. Against eight measured equilibria, ωB97M-V's net reactions are 28 kJ/mol (109%) too favourable for the four in which HF replaces a borate's OH, and 6 (47%) off on average for the rest.", "smiles": "O=P(O)(O)O + O[Si](F)(F)O[SiH3] >> O=P(O)(O)O[Si](O)(F)F + O[SiH3]", "free_energy_at_25_C_kJ_per_mol": {"ωB97M-V": 23.0, "PBE0-D3(BJ)": 22.6, "r²SCAN-D4": 22.3, "LC-ωPBE-D3(BJ)": 23.1, "CCSD(T)": 23.3, "ωB97M-V in C-PCM": 24.6}, "energy_without_thermal_terms_by_ωB97M-V_kJ_per_mol": 20.0}, "other_saddles_or_held_points": {"about": "These are the structures' own B3LYP-D4 energies, with no thermal terms, above the reactants' complex. None is on the paths above.", "list": [{"between": ["the products' complex", "intermediate 1"], "is_a_saddle": true, "energy_kJ_per_mol": 68.8, "changing_bonds_ang": ["Si–O 2.26"]}]}, "starts_in_the_search": 11024, "series": ["Si–OSiH₃, with OH or F on the centre, in which what changes is the number of F groups on the centre", "Si(OH)F₂–OSiH₃ with each etchant"], "structures_ang": {"the separate cluster": ["O -1.799 0.250 1.042", "Si -0.204 0.268 1.256", "F 0.288 1.692 1.790", "F 0.234 -0.749 2.408", "O 0.548 -0.094 -0.092", "Si 0.784 -0.392 -1.704", "H -2.414 0.453 1.764", "H -0.520 -0.711 -2.328", "H 1.712 -1.537 -1.819", "H 1.371 0.819 -2.318"], "the reactants' complex": ["O 0.368 -0.969 1.515", "Si -0.850 -0.082 2.087", "F -0.705 0.096 3.667", "F -2.178 -0.946 1.911", "O -1.007 1.358 1.435", "Si -0.940 2.492 0.227", "O -1.241 -0.572 -1.374", "P -0.219 -1.697 -1.852", "O 1.170 -0.994 -2.074", "O -0.129 -2.607 -0.573", "O -0.626 -2.449 -3.051", "O 2.288 0.116 0.080", "H 1.152 -0.523 1.074", "H -0.964 3.821 0.875", "H -2.114 2.324 -0.656", "H 0.315 2.309 -0.534", "H -1.484 0.075 -2.060", "H 1.588 -0.545 -1.281", "H 0.059 -2.120 0.274", "H 3.200 -0.175 0.249", "H 2.318 1.088 0.062"], "saddle 1": ["O -0.380 0.652 -1.901", "Si -1.436 -0.296 -1.077", "F -0.965 -1.823 -0.868", "F -2.532 -0.584 -2.248", "O -2.384 0.331 0.059", "Si -2.333 1.066 1.550", "O 0.127 -0.026 0.575", "P 1.537 0.456 0.606", "O 1.929 1.308 1.870", "O 1.833 1.369 -0.644", "O 2.596 -0.679 0.688", "O 1.785 -2.801 -0.507", "H -0.596 0.848 -2.828", "H -3.716 1.538 1.794", "H -1.417 2.227 1.539", "H -1.956 0.099 2.602", "H 0.850 -2.610 -0.702", "H 1.435 2.141 1.976", "H 1.098 1.262 -1.309", "H 2.202 -2.937 -1.373", "H 2.323 -1.542 0.198"], "intermediate 1": ["O 0.570 -1.896 -0.061", "Si 0.427 -0.689 1.099", "F -0.266 -1.023 2.534", "F 1.949 -1.093 1.739", "O 0.919 0.877 0.793", "Si 2.384 1.637 1.051", "O -3.359 0.918 0.018", "P -1.917 0.583 -0.530", "O -1.120 1.946 -0.543", "O -2.098 -0.006 -1.892", "O -1.205 -0.341 0.464", "O -0.750 -2.084 -2.237", "H 1.403 -2.393 -0.033", "H 3.459 0.976 0.278", "H 2.194 3.021 0.561", "H 2.717 1.656 2.492", "H -3.385 1.364 0.884", "H -0.258 1.827 -0.061", "H -1.341 -1.212 -2.176", "H -0.150 -1.996 -3.001", "H -0.174 -2.072 -1.379"], "saddle 2": ["O 0.239 0.673 2.458", "Si -0.916 0.471 1.295", "F -2.178 -0.555 1.401", "F -1.862 1.729 1.877", "O 0.080 -0.924 0.694", "Si 1.616 -1.396 1.200", "O -0.813 1.249 -0.203", "P -0.176 1.203 -1.613", "O 1.369 1.308 -1.293", "O -0.617 2.533 -2.338", "O -0.560 0.056 -2.468", "O -0.879 -2.180 -1.128", "H 0.101 1.407 3.076", "H 1.987 -2.480 0.261", "H 2.580 -0.285 1.087", "H 1.572 -1.927 2.578", "H -1.809 -2.417 -0.975", "H 1.961 1.221 -2.060", "H -0.396 3.364 -1.881", "H -0.430 -1.608 -0.163", "H -0.868 -1.440 -1.804"], "intermediate 2": ["O -1.810 -0.876 1.741", "Si -1.783 0.049 0.383", "F -3.379 -0.205 -0.005", "F -1.957 1.661 0.374", "O 0.010 0.386 0.921", "Si 0.902 -0.421 2.134", "O 0.939 -1.642 -1.079", "P -0.108 -0.954 -2.054", "O 0.540 0.372 -2.597", "O -0.564 -1.799 -3.170", "O -1.248 -0.555 -1.072", "O 1.292 2.035 -0.631", "H -2.633 -1.352 1.929", "H 0.387 -0.028 3.458", "H 2.276 0.092 1.938", "H 0.849 -1.876 1.924", "H 1.705 -2.046 -1.524", "H 0.871 1.023 -1.917", "H 2.246 2.113 -0.458", "H 0.952 2.945 -0.674", "H 0.514 1.078 0.380"], "saddle 3": ["O -0.197 -1.800 -2.013", "Si -0.126 -1.878 -0.395", "F 1.249 -2.269 0.339", "F -0.860 -3.319 -0.223", "O 1.011 0.021 -0.601", "Si 2.632 0.274 -0.239", "O -1.170 -0.977 0.489", "P -1.321 -0.001 1.717", "O -2.532 -0.557 2.562", "O -1.865 1.334 1.107", "O -0.116 0.085 2.558", "O -0.583 2.108 -1.057", "H 0.232 -1.043 -2.439", "H 2.864 0.103 1.211", "H 2.952 1.660 -0.651", "H 3.434 -0.701 -1.008", "H -1.107 2.082 -1.876", "H -3.389 -0.611 2.102", "H -1.395 1.679 0.286", "H 0.462 0.819 -0.839", "H -0.174 2.989 -1.031"], "the products' complex": ["O 1.984 1.217 -0.020", "Si 1.617 0.477 -1.380", "F 0.511 1.266 -2.214", "F 2.896 0.437 -2.321", "O -1.582 0.587 0.575", "Si -2.258 1.966 -0.073", "O 1.092 -1.052 -1.226", "P 0.335 -2.098 -0.299", "O 0.399 -3.454 -1.089", "O 0.910 -2.116 1.063", "O -1.179 -1.759 -0.418", "O 0.625 0.442 2.100", "H 1.515 1.012 0.842", "H -1.216 3.001 -0.265", "H -3.315 2.491 0.826", "H -2.850 1.562 -1.367", "H 0.809 0.702 3.016", "H 1.230 -3.954 -0.999", "H 0.773 -0.529 2.031", "H -0.866 0.648 1.260", "H -1.429 -0.846 -0.041"]}, "run_times": ["search by a learned potential (OrbMol-v2) plus a model of solvation, 3 runs (11 to 21 atoms): 117 to 1,363 s each on 16 vCPUs (AMD EPYC).", "convergence of saddles, with the descents to their ends, by B3LYP-D4 in C-PCM water, in PySCF, 4 runs (21 atoms): 471 to 758 s each on 8 vCPUs (AMD EPYC).", "relaxation of the lowest candidates by B3LYP-D4 in C-PCM water, in PySCF, 5 runs (21 atoms): 218 to 434 s each on 8 vCPUs (AMD EPYC, Intel Xeon).", "vibrations by B3LYP-D4 in C-PCM water, in PySCF, 8 runs (12 to 21 atoms): 139 to 835 s each on 16 vCPUs (AMD EPYC, Intel Xeon).", "def2-TZVPD single points in PySCF, in four functionals in SMD water, and in ωB97M-V also in C-PCM and a vacuum, 14 runs (6 to 21 atoms): 39 to 1,011 s each on 4 vCPUs (AMD EPYC, Intel Xeon).", "search by a learned potential (OrbMol-v2) plus a model of solvation, 3 runs (6 to 10 atoms): 18 to 237 s each on 4 vCPUs (AMD EPYC, Intel Xeon).", "relaxation of the lowest candidates by B3LYP-D4 in C-PCM water, in PySCF, 5 runs (6 to 12 atoms): 17 to 294 s each on 4 vCPUs (AMD EPYC).", "vibrations by B3LYP-D4 in C-PCM water, in PySCF, 4 runs (6 to 11 atoms): 21 to 162 s each on 4 vCPUs (AMD EPYC, Intel Xeon)."]}